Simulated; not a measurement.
{"formula": "RhPd3Cu2", "space_group": "P4/mmm", "property": "relaxed structure and formation energy", "method": {"name": "r²SCAN", "program": "dft", "known_error": "On alloys and other crystals with few anions or none in our tests, it missed measured formation enthalpies by 0.05 eV per atom and volumes by 1.5% on average. Its competing phases and elements may have used any of our builds. Put on one zero, their energies agreed within 0.13 meV per atom in nine of ten, but about one magnetic run in fifty ended in another state."}, "notes": ["A learned potential took the relaxation's first steps, and DFT finished it. No distortion of lower symmetry was looked for, except any that an order of spins or orbitals brings, so the crystal may be unstable against one.", "The hull is built from a list of measured and predicted phases of these elements, in the same method. Most of those were relaxed by a learned potential and then loosely by DFT, which in a few left the potential's cell as it was.", "In our tests the cohesive energies of 22 transition metals missed by 0.4 eV per atom on average, and a compound carries its elements' errors in proportion.", "The states at the Fermi level are averaged over about 0.1 eV.", "A label such as Pd1 counts that element's sites, in the structure's order.", "The formation energy is relative to fcc Rh, fcc Pd (ferromagnetic in r²SCAN, unlike the real metal; the moments lower that metal by about 10 meV per Pd atom) and fcc Cu.", "Our list of phases has no other structure of this formula, so none was compared.", "The calculation leaves out spin–orbit coupling, which is strong on Rh, and can change or remove the moments, and with them the order and any gap.", "r²SCAN can give a metal moments that are too large, or that the real one lacks, and can choose the wrong order."], "values": {"formation_energy_eV_per_atom": -0.038, "energy_above_hull_meV_per_atom": 44, "cohesive_energy_eV_per_atom": 4.29, "band_gap_eV": 0.0, "states_at_fermi_level_per_eV_per_atom": 0.57, "unenhanced_sommerfeld_coefficient_mJ_per_K2_per_mol_of_atoms": 1.35, "density_g_per_cm3": 11.12, "volume_Å3_per_atom": 13.67, "magnetic_order": "ferromagnetic", "kind_of_order_is_decided_in_this_method": true, "net_moment_μB_per_formula_unit": 1.77, "dimensions_of_bonding": 3, "is_polar": false, "nearest_neighbours_Å": {"Pd–Cu": 2.61, "Rh–Pd": 2.74}, "neighbours": {"Rh": "8 Pd at 2.74 Å and 4 Rh at 2.75 Å [cuboctahedron]", "Pd1": "8 Cu at 2.61 Å and 4 Pd at 2.75 Å [cuboctahedron]", "Pd2": "4 Cu at 2.62 Å, 4 Rh at 2.74 Å and 4 Pd at 2.75 Å [cuboctahedron]", "Cu": "8 Pd (4 at 2.61 and 4 at 2.62 Å) and 4 Cu at 2.75 Å [cuboctahedron]"}, "shortest_distances_of_other_pairs_Å": {"Rh–Cu": 3.68}, "lowest_mixture_of_other_formulas": [{"formula": "PdCu", "space_group": "Pm-3m", "share_of_atoms": 0.667, "formation_energy_eV_per_atom": -0.124, "structure_is_from": "the Materials Project"}, {"formula": "Pd", "share_of_atoms": 0.167}, {"formula": "Rh", "share_of_atoms": 0.167}], "energy_above_that_mixture_meV_per_atom": 44}, "structure": {"cell": {"a": 2.75, "c": 10.85}, "sites": [["Rh", "1a", 0, 0, 0], ["Pd", "1d", 0.5, 0.5, 0.5], ["Pd", "2h", 0.5, 0.5, 0.1774], ["Cu", "2g", 0, 0, 0.3394]], "relaxed_in": "r²SCAN", "before_relaxation": {"source": "a calculated one from the Alexandria database", "space_group": "P4/mmm", "cell": {"a": 2.785, "c": 10.976}, "sites": [["Rh", "1a", 0, 0, 0], ["Pd", "1d", 0.5, 0.5, 0.5], ["Pd", "2h", 0.5, 0.5, 0.1764], ["Cu", "2g", 0, 0, 0.3387]]}}, "run_times": {"relaxation_and_ground_state": ["The learned potential PET-MAD, first guess at the structure, which DFT may not use (6 atoms): 14 s on 4 vCPUs (AMD EPYC).", "r²SCAN single point, 13 runs: from 10 s (6 atoms, 392 k-points, light settings) to 53 s (12 atoms, 200 k-points, spin-polarised, light settings) on 4 vCPUs, summing to 4.8 min.", "r²SCAN single point, 4 runs (spin-polarised): from 13 s (24 atoms, 128 k-points, light settings) to 43 s (12 atoms, 648 k-points) on 16 vCPUs, summing to 93 s.", "r²SCAN relaxation, 3 runs (spin-polarised): from 8 s (6 atoms, 1,296 k-points, 5 steps) to 39 s (12 atoms, 648 k-points, 5 steps) on 16 vCPUs, summing to 63 s.", "r²SCAN single point with band energies (6 atoms, 1,296 k-points, bands at 255 k-points, spin-polarised): 18 s on 16 vCPUs (Intel Xeon).", "Together these used 67 vCPU-minutes."]}}